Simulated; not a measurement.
{"formula": "Hf3Se2", "space_group": "I4/mmm", "property": "relaxed structure and formation energy", "method": {"name": "r²SCAN+rVV10", "program": "dft", "known_error": "On layered crystals in our tests, it missed measured formation enthalpies by 0.08 eV per atom and volumes by 1.9% on average. Its competing phases and elements may have used any of our builds. Put on one zero, their energies agreed within 0.13 meV per atom in nine of ten, but about one magnetic run in fifty ended in another state."}, "notes": ["A learned potential took the relaxation's first steps, and DFT finished it. No distortion of lower symmetry was looked for, except any that an order of spins or orbitals brings, so the crystal may be unstable against one.", "The values with spin–orbit coupling rest on a further run, with no atom moved. All the others leave it out.", "The hull is built from a list of measured and predicted phases of these elements, in the same method. Most of those were relaxed by a learned potential and then loosely by DFT, which in a few left the potential's cell as it was.", "In our tests the cohesive energies of 22 transition metals missed by 0.4 eV per atom on average, and a compound carries its elements' errors in proportion.", "The states at the Fermi level are averaged over about 0.1 eV.", "A label such as Hf1 counts that element's sites, in the structure's order.", "The formation energy is relative to hcp Hf and trigonal Se.", "Our list of phases has no other structure of this formula, so none was compared."], "structure": {"cell": {"a": 3.542, "c": 16.819}, "sites": [["Hf", "2a", 0, 0, 0], ["Hf", "4e", 0, 0, 0.393], ["Se", "4e", 0, 0, 0.1692]], "relaxed_in": "r²SCAN+rVV10", "before_relaxation": {"source": "a calculated one from the Alexandria database", "space_group": "I4/mmm", "cell": {"a": 3.561, "c": 17.403}, "sites": [["Hf", "2a", 0, 0, 0], ["Hf", "4e", 0, 0, 0.3966], ["Se", "4e", 0, 0, 0.1649]]}}, "values": {"formation_energy_eV_per_atom": -1.084, "energy_above_hull_meV_per_atom": 39, "cohesive_energy_eV_per_atom": 6.18, "band_gap_eV": 0.0, "states_at_fermi_level_per_eV_per_atom": 0.3, "unenhanced_sommerfeld_coefficient_mJ_per_K2_per_mol_of_atoms": 0.71, "density_g_per_cm3": 10.91, "volume_Å3_per_atom": 21.1, "magnetic_order": "none", "formation_energy_with_spin_orbit_eV_per_atom": -1.082, "band_gap_with_spin_orbit_eV": 0.0, "states_at_fermi_level_with_spin_orbit_per_eV_per_atom": 0.3, "dimensions_of_bonding": 2, "is_polar": false, "nearest_neighbours_Å": {"Hf–Se": 2.71}, "neighbours": {"Hf1": "2 Se at 2.85 Å and 12 Hf (8 at 3.08 and 4 at 3.54 Å)", "Hf2": "4 Se at 2.71 Å and 9 Hf (4 at 3.08, 4 at 3.54 and 1 at 3.60 Å)", "Se": "5 Hf (4 at 2.71 and 1 at 2.85 Å)"}, "lowest_mixture_of_other_formulas": [{"formula": "Hf2Se", "space_group": "P6_3/mmc", "share_of_atoms": 0.6, "formation_energy_eV_per_atom": -0.956, "structure_is_from": "the Materials Project"}, {"formula": "HfSe", "space_group": "P-6m2", "share_of_atoms": 0.4, "formation_energy_eV_per_atom": -1.375, "structure_is_by_analogy": true}], "energy_above_that_mixture_meV_per_atom": 39}, "notes_on_the_results": {"notes": ["Through its 2 Se, Hf1 shares corners with 8 Hf (Hf–Se–Hf 67°). Through its 4 Se, Hf2 shares edges with 4 Hf, and corners with 8 Hf (Hf–Se–Hf 67 to 135°).", "The strongest bonds, judged by their lengths, form layers, and the shortest contact between those is Se–Se at 3.70 Å.", "The relaxed crystal is itself among the listed phases, one built by analogy with a form of Hf₃Te₂.", "No lower state came from starting with parallel spins."]}, "run_times": {"relaxation_and_ground_state": ["The learned potential PET-MAD, first guess at the structure, which DFT may not use (5 atoms): 10 s on 4 vCPUs (Intel Xeon).", "r²SCAN+rVV10 single point, 4 runs (5 atoms): from 7 s (400 k-points, light settings) to 12 s (400 k-points, spin-polarised, light settings) on 4 vCPUs (AMD EPYC), summing to 39 s.", "r²SCAN+rVV10 relaxation (5 atoms, 512 k-points, 7 steps): 17 s on 4 vCPUs (AMD EPYC).", "r²SCAN+rVV10 relaxation (5 atoms, 800 k-points, 5 steps): 11 s on 16 vCPUs (AMD EPYC).", "r²SCAN+rVV10 single point with band energies (5 atoms, 512 k-points, bands at 198 k-points): 16 s on 4 vCPUs (AMD EPYC).", "r²SCAN+rVV10 single point with density of states (5 atoms, 243 k-points, 1,944-point k-mesh for the density of states): 13 s on 4 vCPUs (AMD EPYC).", "r²SCAN+rVV10+SOC single point with density of states (5 atoms, 243 k-points, 1,944-point k-mesh for the density of states): 16 s on 16 vCPUs (AMD EPYC).", "Together these used 14 vCPU-minutes."]}}